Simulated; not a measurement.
{"formula": "Tl2ZnMnF6", "space_group": "Fm-3m", "property": "magnetic ordering temperature, exchange couplings and magnons", "method": {"name": "r²SCAN+U (U = 1.7 eV on Mn) fit to collinear orders' energies, with a classical Monte Carlo", "program": "The DFT code and UppASD 6.0.2", "known_error": "On oxides and fluorides with a U it was mostly too low, and came within a quarter of the measured ordering temperature for 7 of 9 in our first test but only 1 of 11 in a second, where it gave 0.1 to 2 times the measured one, and it was far too high for a ferromagnetic iodide."}, "notes": ["The couplings are from the energies of collinear orders, with the relaxed crystal held. 10 runs were made, in cells of up to 40 atoms. The k-meshes have 16 to 36 points.", "The magnons are from linear spin-wave theory without anisotropy.", "The Curie–Weiss temperature is much rougher than an ordering temperature, and can have the wrong sign where couplings compete.", "A coupling's neighbours are the number of such pairs that an atom of its first site has, on average.", "With the same couplings, quantum spins S would have mean-field and Curie–Weiss temperatures (S + 1)/S times as large as these classical ones.", "With a U the couplings and magnons may still be too strong. Classical spins order too low, which can hide that in the temperature.", "The values leave out spin–orbit coupling.", "The remaining notes are on the crystal's structure and ground state.", "In our tests on five chlorides and bromides, the gap in r²SCAN with a U was up to 1.5 eV too narrow. We have tested no fluoride, whose gap may be several eV too narrow.", "With spin–orbit coupling a gap in r²SCAN+U is usually too narrow, so it needn't be nearer the real one than the gap without.", "r²SCAN+U can choose the wrong magnetic order, or give one to a crystal that really has none."], "caution": "Some of these results are doubtful; see the notes after them.", "structure": {"cell": {"a": 8.362}, "sites": [["Tl", "8c", 0.25, 0.25, 0.25], ["Zn", "4a", 0, 0, 0], ["Mn", "4b", 0.5, 0.5, 0.5], ["F", "24e", 0.2451, 0, 0]], "relaxed_in": "r²SCAN+U (U = 1.7 eV on Mn)", "starting_structure": "a calculated one from the Alexandria database"}, "values": {"neel_temperature_K": 2.1, "mean_field_temperature_K": 5.4, "curie_weiss_temperature_K": -15, "model_keeps_the_order": true, "magnon_bandwidth_meV": 1.1, "fastest_magnon_speed_km_per_s": 0.68, "slowest_magnon_speed_km_per_s": 0.13, "mean_spins_with_what_they_induce_μB": {"Mn": 5.0}, "chief_couplings": [{"pair": "Mn–Mn", "distance_Å": 5.91, "neighbours": 12, "spins": "67% opposed", "J_meV": -0.33}, {"pair": "Mn–Mn", "distance_Å": 8.36, "neighbours": 6, "spins": "parallel", "J_meV": 0.01}]}, "ground_state": {"method": "r²SCAN+U", "program": "dft", "energy_above_hull_meV_per_atom": 0, "magnetic_order": "antiferromagnetic"}, "notes_on_the_results": {"notes": ["They are fitted to E = −Σ J e·e over pairs of unit vectors, so a positive J favours parallel spins. There are 2 couplings, out to 8.4 Å, which take in those of longer bonds. The fit misses the energies by 0.00 meV per spin, where those energies span 2.6 meV per spin.", "All of one atom's couplings add up to: Mn +1.39 meV. In such a sum each counts as positive where it favours this order. In the model, parallel spins lie 2.6 meV per spin above this order, with the structure held.", "In the model this order is stable against every small turn, so no spiral, canting or other order lies lower.", "Couplings that oppose this order cancel 49% of those that favour it. The Monte Carlo's figure is sensitive to errors in that share."]}, "run_times": {"this_property": ["r²SCAN+U single point, 6 runs (spin-polarised): from 13 s (20 atoms, 32 k-points) to 63 s (40 atoms, 16 k-points) on 4 vCPUs (Intel Xeon), summing to 3.4 min.", "r²SCAN+U single point, 4 runs (40 atoms, 16 k-points, spin-polarised): 14 to 16 s each on 16 vCPUs (Intel Xeon), summing to 59 s.", "UppASD, classical Heisenberg Monte Carlo temperature scan with the model's ground state and spin waves (2 spins and 18 couplings per cell, supercells of some thousands of spins): 20 s on 16 vCPUs (AMD EPYC).", "Together these used 35 vCPU-minutes."]}}